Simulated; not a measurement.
{"formula": "BeAl2O4", "space_group": "Pnma", "property": "the electronic and static permittivities, Born charges and optical vibrations at Γ", "method": {"name": "the dielectric response, starting from the crystal as relaxed in PBE+D3", "program": "our DFT code", "run_in": "PBE+D3", "as_run": ["Our DFT code calculated the response to a field and the vibrations at Γ by perturbation theory in PBE+D3, for the relaxed crystal."], "by_quantity": ["birefringence: PBE+D3, of the electrons alone, at long wavelengths; in size", "refractive index: PBE+D3, of the electrons alone, at long wavelengths"], "in_general": "Perturbation theory gives the electronic permittivity and, except in most magnets, the Born charges. Where it can't take the ground state's functional, another stands in. Harmonic vibrations give the ions' part. Against measurements, r²SCAN's electronic permittivity was typically 5% off (HSE06's 2%), at worst 31% high or 66% low, and the top frequency 3%. Across 120 crystals, r²SCAN's static permittivity was typically 4% off below 20, and 21% above. Our DFT code gives the electrons' response and force constants. A repeat uses VASP. Our own scripts take slopes where runs give only forces or Berry phases, impose symmetry and sum rules, find the modes, and apply Gonze and Lee's formulas."}, "notes": ["Our DFT code calculated the response to a field and the vibrations at Γ by perturbation theory in PBE+D3, for the relaxed crystal."], "values": {"electronic_permittivity": 3.16, "static_permittivity": 9.1, "refractive_index": 1.778, "birefringence": 0.008, "lowest_optical_vibration_at_Γ_in_cm⁻¹": 157, "highest_vibration_at_Γ_without_the_longitudinal_shift_in_cm⁻¹": 959, "highest_vibration_at_Γ_with_the_longitudinal_shift_in_cm⁻¹": 1076}, "structure": {"cell": {"a": 9.432, "b": 5.491, "c": 4.436}, "sites": [["Be", "4c", 0.0925, 0.25, 0.4323], ["Al", "4a", 0, 0, 0], ["Al", "4c", 0.2725, 0.25, 0.9947], ["O", "4c", 0.0904, 0.25, 0.7858], ["O", "4c", 0.4333, 0.25, 0.2405], ["O", "8d", 0.1635, 0.0158, 0.2568]], "relaxed_in": "PBE+D3", "starting_structure": "a measured one from the Crystallography Open Database"}, "notes_on_the_results": {"notes": ["Electronic permittivity ε∞, with the ions held: 3.16 along a, 3.18 along b and 3.15 along c, with a mean of 3.16. Well below the gap and above the vibrations, the mean gives a refractive index of 1.778, and the birefringence is 0.008.", "Born charges in e, as means over directions: Be +1.76 (principal values +1.60, +1.69 and +1.97), Al1 +2.85 (principal values +2.67, +2.71 and +3.16), Al2 +3.06, O1 −1.92 (principal values −2.19, −1.78 and −1.78), O2 −1.92 (principal values −2.22, −1.79 and −1.74), O3 −1.91 (principal values −2.22, −1.80 and −1.72).", "Static permittivity, with the ions free and the cell held: 9.57 along a, 9.32 along b and 8.50 along c, with a mean of 9.13. Of the 5.97 that the ions add to the mean, 0.86 comes from the vibration at 486 cm⁻¹ (kinetic energy 64% Al, 24% O and 12% Be), 0.64 from that at 415 cm⁻¹ (55% Al, 29% O and 16% Be) and 0.64 from that at 508 cm⁻¹ (71% O and 28% Al). The lowest vibration that adds 0.1 or more is at 344 cm⁻¹ (78% Al and 17% O), and adds 0.17. The polar vibrations' mean frequency, weighted by what each adds and taken over inverse squares, is 473 cm⁻¹.", "Optical vibrations at Γ, without the longitudinal shift, run from 157 to 959 cm⁻¹, and number 81. The lowest one's kinetic energy is 49% Al and 44% O, and the highest one's 78% Be and 18% O. With the field that a long polar wave brings, the highest frequency in any direction is 1076 cm⁻¹, and that vibration's kinetic energy is 61% Be and 34% O."]}, "run_times": {"this_calculation": ["Our DFT code, PBE+D3 DFPT Γ-point phonons, permittivity and Born charges with their ground state (28 atoms, 48 k-points): 4.2 min on 16 vCPUs (Intel Xeon)."]}}